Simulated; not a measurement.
{"fragment": "Al(CH3)3", "formula": "AlC3H9", "covered_by": "acac*, 3 in the cell, or 1.8 a nm²", "abbreviations": {"acac": "acetylacetonate, C5H7O2"}, "face": "Ru(10-15)", "about": "Part of a network of reactions for the thermal atomic layer deposition of Ru on itself. The slab was cut from the crystal at rev-vdW-DF2's lattice (a = 2.711, c = 4.276 Å), and is 7.2 Å thick, with its lowest 50% of atoms held. It has narrow (0001) terraces, between steps of both close-packed sorts. In rev-vdW-DF2's tests of this slab with Cl, CO and an adatom, a finer k-mesh than the energies' moved an energy of adsorption by up to 0.01 eV (0.6%), a wider cell (where the site was the same) by 0.01 eV (0.6%), and more held layers by 0.13 eV (7.0%), where the percentages are of those energies' mean size.", "method": "Plane-wave PAW DFT in our DFT code. rev-vdW-DF2 made the structures and vibrations, from starts that learned potentials proposed, and r²SCAN+rVV10, optB88-vdW and RPBE are single points on those structures. optB88-vdW is close kin to rev-vdW-DF2, so their agreement shows little. RPBE has no dispersion, so it binds large fragments too weakly, to the slab and to each other. A star marks what is adsorbed. Energies are electronic, with no zero-point energy unless they say so. PET-MAD ran with D3 dispersion. The slab is Ru100, with its lowest 50 atoms held, in a cell of 1.69 nm² by 27.5 Å, with a dipole correction. Its k-mesh is 2×2 shifted for structures and 2×2 shifted for energies, which are extrapolated from a Gaussian smearing of 0.2 eV. Each energy had a search for lower electronic states. rev-vdW-DF2's also tested for a magnet, and the other methods have spin only where it found one. In a bond or a structure the slab's atoms are marked (s) and the layer's (l), and z is from the slab's highest atom under the layer alone. Atoms count as bonded within 1.22 times the sum of their covalent radii plus 0.1 Å, and hollows of different stacking aren't told apart. Wavenumbers are with the slab held still, so by the reduced mass the stretch of a bond to one of its atoms is too low, by up to about half where that atom is much the lighter. The layer is held still too, so the stretch of a heavy atom's bond to one of its light atoms can be several times too low. The layer's copies are spectators, and whatever the equation names is added to them. Every structure has that same count, which stay whole on the slab but are arranged anew, and its energy is taken against the layer alone, as its own search arranged it, which needn't be the lowest way. What is added can squeeze the spectators into the rest of a small cell, which can cost more than on a wide face at this coverage. Only a metal atom that is added, bare or in a complex, may bond to spectators, and not if one of its ligands is their like. Any other bond to one counts as another species, and so as another step. Whether such a layer would form, or last at a process's temperature, isn't tested here.", "the_layer_alone_in_rev-vdW-DF2": {"copies_by_their_bonds": {"C to 1 Ru (×2); O to 1 Ru; O to 2 Ru": 1, "O to 2 Ru (×2)": 1, "C to 1 Ru (×2); O to 1 Ru (×2)": 1}}, "known_errors": ["Against 9 binding energies of H, O and small molecules on Ru, Rh and Ir, derived from measurements, the mean absolute error was 0.33 eV (29% of the mean size) in rev-vdW-DF2, 0.49 (43%) in r²SCAN+rVV10, 0.33 (29%) in optB88-vdW and 0.29 (25%) in RPBE. In rev-vdW-DF2, all of them were too strong. RPBE's error is mostly that of NH₃ and two alkanes, which it binds too weakly or not at all. In rev-vdW-DF2, 7 differences between them of over 0.2 eV (0.61 on average) were 25% off, and 100% had the right sign. So rev-vdW-DF2 missed our pass mark (0.2 eV and 25%, with differences under 50% off and 85% right in sign). Trends between faces are barely tested. No measured case had a halogen, a precursor or a large ligand, or was on Mo or a compound.", "In all 26 whole reactions that were checked against tabulated enthalpies (of metal halides, carbonyls and RuO₄), all four methods put the way from the gaseous precursor to the film too far uphill, by a mean 1.6 to 1.9 eV a molecule (47% to 57% of the mean size). Their spread doesn't show this error, and how it's shared among the steps is unknown.", "That check is of clean faces. Among spectators only two values were checked, water's binding among O on Ru and CO's barrier to burning among O on Rh (with 0.44 of a layer, against the measured 0.5), and the mean absolute error was 0.18 eV (20% of the mean size) in rev-vdW-DF2, 0.33 (37%) in r²SCAN+rVV10, 0.18 (21%) in optB88-vdW and 0.27 (30%) in RPBE. These are too few for a pass.", "A lower arrangement may exist. A fragment that is no step's reactant has seldom had such a start.", "Of 161 random states and tops on covered faces, a search twice as long from another seed found one lower by over 0.1 eV for 29 (18%), by 1.12 eV at most, and only a higher one for 25. It found one for 1 of the 2 that had none.", "In 14 random cases with no spin in the narrower cells, VASP's r²SCAN+rVV10 gave the saddles' heights over their two ends within 0.008 eV of this program's on average (1.0% of their mean size), and 0.04 eV at worst."], "search": "The learned potential PET-MAD relaxed 56 starts, and then 32 changes to the lowest. The starts brought the free molecule down onto the layer or into a hole in it, or took its poses from the clean face, so a lower form may lie behind a barrier. Some were set aside, as it broke up (5 starts). Another learned potential relaxed the lowest again. DFT relaxed 5 of the proposed structures.", "reaction": "Al(CH3)3(g) → Al(CH3)3*", "its_energy_eV": {"covered": {"rev-vdW-DF2": -2.69, "r²SCAN+rVV10": -3.09, "optB88-vdW": -2.58, "RPBE": -1.16, "range": "1.93 eV, 81% of their mean size (0.51 eV without RPBE)", "signs": "agree"}, "clean": {"rev-vdW-DF2": -2.69, "r²SCAN+rVV10": -3.07, "optB88-vdW": -2.61, "RPBE": -1.54}}, "rise_from_the_clean_face_eV": {"rev-vdW-DF2": -0.01, "r²SCAN+rVV10": -0.02, "optB88-vdW": 0.03, "RPBE": 0.37, "range": "0.39 eV, 363% of their mean size (0.05 eV without RPBE)", "signs": "too near zero to tell"}, "entrance": "PET-MAD pressed the molecule through the layer onto the slab and lifted it off in several ways, and DFT relaxed only the highest point of the lowest one or two, with the height of its centre held and springs that keep its bonds from stretching far, which can raise it. A point whose layer then moved by over 0.8 Å is passed over, so the easiest way in may be lower. It lay 5.9 Å from the slab, and at -0.14 eV against the free molecule in rev-vdW-DF2. So no clear barrier over the gas was seen, but the potential may hide one further in. The layer moved by up to 0.6 Å in that relaxation, so a point further in may lie higher.", "in_rev-vdW-DF2": {"bonded": "Al to 5 Ru; C to 1 Ru (×2)", "bonded_on_the_clean_face": "Al to 3 Ru; C to 1 Ru (×2)", "bonds_to_the_slab_Å": {"Al1–Ru(s)": [2.59, 2.6, 2.64, 2.65, 2.8], "C2–Ru(s)": [2.18], "C6–Ru(s)": [2.17]}, "own_bonds_Å": {"Al1–C2": 2.34, "Al1–C6": 2.37, "Al1–C10": 2.01}, "bader_charge_e": 0.6, "bader_charges_e": {"Al1": 2.06, "C2": -0.46, "C6": -0.46, "C10": -0.72}, "work_function_eV": {"the_layer_alone": 4.04, "with_it": 4.03}, "wavenumbers_cm-1": "104 121 145 151 167 179 203 214 219 281 295 322 393 401 511 523 549 593 623 660 710 1154 1183 1217 1302 1348 1363 1372 1375 1408 2701 2880 2891 2934 2940 2954 3010 3042 3048", "to_the_nearest_spectators_Å": ["H8–O(l) 2.31", "H12–O(l) 2.55", "H12–O(l) 2.66"], "structure_Å": "Al1 0.00 0.00 0.60; C2 0.21 2.00 1.79; H3 1.02 2.63 2.21; H4 -0.74 2.54 1.85; H5 0.15 1.15 2.51; C6 1.84 -0.86 1.82; H7 2.85 -0.60 2.18; H8 1.71 -1.94 1.89; H9 1.17 -0.37 2.55; C10 -1.43 -0.89 1.69; H11 -1.82 -0.13 2.39; H12 -2.38 -1.37 1.33; H13 -0.93 -1.70 2.23; Ru(s) -0.86 1.14 -1.63; Ru(s) 0.47 -1.32 -1.64; Ru(s) -2.16 -1.16 -0.76; Ru(s) 1.15 2.20 -0.16; Ru(s) 2.48 -0.21 -0.15; O(l) 3.48 -3.40 1.64; O(l) -4.65 -0.32 1.85; O(l) -3.96 -3.42 1.95"}, "notes": ["Some of the clean face's values are from a cell of another width."], "doubts": ["Some of these results are doubtful; see the notes after them."], "notes_on_the_results": {"doubts": ["In rev-vdW-DF2 3 of 4 starts of Al(CH3)3* on the clean face didn't stay as they were. The lowest of those became Al(CH3)* + 2 CH3*, 1.38 eV below the given state, which may be short-lived.", "On PET-MAD 24 of 112 starts of Al(CH3)3* on the clean face broke up, so it may split as it lands. Its state is only the lowest that stayed whole."]}, "run_times": ["a search for a fragment's layers with the learned potential PET-MAD (240 atoms): 7,437 s on 16 vCPUs (AMD EPYC).", "anneals by molecular dynamics, and relaxations with a learned potential, and not DFT (142 atoms): 126 s on one shared H100.", "relaxations with a learned potential, and not DFT, 2 runs (142 to 155 atoms): 2 to 3 s each on one shared H100.", "rev-vdW-DF2 relaxation of a slab in our DFT code, 9 runs (142 to 155 atoms): 330 to 2,588 s each on 16 vCPUs (AMD EPYC, Intel Xeon).", "rev-vdW-DF2 single point on a slab in our DFT code, with a search for lower electronic states, 6 runs (142 to 155 atoms): 68 to 2,482 s each on 16 vCPUs (AMD EPYC, Intel Xeon).", "a search for a fragment's poses with the learned potential PET-MAD (113 atoms): 1,422 s on 16 vCPUs (Intel Xeon).", "a search for a fragment's poses among spectators with the learned potential PET-MAD (155 atoms): 3,113 s on 16 vCPUs (Intel Xeon).", "r²SCAN+rVV10 single point on a slab in our DFT code, with a search for lower electronic states, 4 runs (142 to 155 atoms): 334 to 1,324 s each on 16 vCPUs (AMD EPYC, Intel Xeon).", "optB88-vdW single point on a slab in our DFT code, with a search for lower electronic states, 4 runs (142 to 155 atoms): 91 to 340 s each on 16 vCPUs (AMD EPYC, Intel Xeon).", "RPBE single point on a slab in our DFT code, with a search for lower electronic states, 4 runs (142 to 155 atoms): 71 to 96 s each on 16 vCPUs (AMD EPYC, Intel Xeon).", "rev-vdW-DF2 force constants of an adsorbate by finite differences in our DFT code, 3 runs (155 atoms): 1,096 to 1,516 s each on 16 vCPUs (AMD EPYC).", "rev-vdW-DF2 relaxation with a molecule's height held in our DFT code, with the learned potential PET-MAD choosing the steps, 2 runs (155 atoms): 290 to 892 s each on 16 vCPUs (AMD EPYC, Intel Xeon)."]}